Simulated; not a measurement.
{"formula": "Y6CuAg5", "space_group": "Immm", "property": "optical response and colour of a metal", "method": {"name": "r²SCAN", "program": "dft", "known_error": "In our tests on 21 metals, its reflectance near 633 nm missed the measured one by 4 percentage points in the median, but by 19 to 28 in copper, TiN and AuAl₂, and in an earlier test by 38 in VN."}, "notes": ["The spectrum is that of independent particles, without local fields or spin–orbit coupling. The free electrons' damping isn't calculated, but taken as 0.1 eV. The transitions between bands are smeared by 0.1 eV, and their lifetimes, which would smooth peaks and dips, are left out.", "A reflectance is a flat surface's at normal incidence, and the colour is that of its mirror reflection in daylight. They and ε are means over polarisations. The film is free-standing and has that mean ε, and the sunlight is AM1.5G. The sphere is far smaller than the wavelength, and a value for a range is a mean over photon energy.", "r²SCAN puts the filled d bands of Ag too high, so any transitions from them begin too low, in a true metal by some tenths of an eV.", "The lowest plasmon is taken as the first energy at which ε₁ rises through zero with an ε₂ under 2, or under 5 if that zero is sharp. The strongest peak of energy loss can lie far higher. Over 8 eV ε₁ often grazes zero, so the plasmon can be many eV wide, and another zero could have counted. Its energy hasn't been tested against measurement."], "structure": {"cell": {"a": 5.095, "b": 7.197, "c": 15.271}, "sites": [["Y", "4g", 0, 0.2423, 0], ["Y", "8l", 0, 0.2539, 0.3365], ["Cu", "2b", 0, 0.5, 0.5], ["Ag", "2c", 0.5, 0.5, 0], ["Ag", "4i", 0, 0, 0.1701], ["Ag", "4j", 0.5, 0, 0.3328]], "relaxed_in": "r²SCAN", "starting_structure": "a calculated one from the Alexandria database"}, "values": {"unscreened_plasma_energy_of_free_electrons_eV": 4.74, "least_unscreened_plasma_energy_over_polarisations_eV": 4.68, "polarisation_of_plasmon_and_onset": "none, as they are those of the mean ε", "lowest_plasmon_eV": 11.51, "interband_onset_eV": null, "reflectance_percent": {"450 nm": 35, "550 nm": 39, "633 nm": 50, "650 nm": 54}, "permittivity_at_633_nm": {"ε1": -3.5, "ε2": 6.1}, "interband_ε2": {"0.5 eV": 55, "0.75 eV": 52, "1 eV": 25, "1.25 eV": 10, "1.5 eV": 6.5, "2 eV": 5.9, "3 eV": 5.6, "5 eV": 6.0}, "plasmonic_quality_−ε1/ε2_at_633_nm": 0.58, "colour_CIELAB": {"L*": 70, "a*": 6, "b*": 8, "C*": 10}, "sunlight_absorbed_by_an_opaque_piece_percent": 38, "daylight_through_a_10_nm_film_percent": 52, "width_of_hyperbolic_range_eV": 0.0, "absorption_of_a_small_sphere_in_water_um2_per_um3": {"400 to 700 nm": 33, "700 to 1350 nm": 7.3}, "mean_interband_ε2_from_800_to_2500_nm": 28}, "ground_state": {"method": "r²SCAN", "program": "dft", "energy_above_hull_meV_per_atom": 8, "magnetic_order": "none"}, "notes_on_the_results": {"notes": ["The free electrons' plasma energy is 4.74 eV (4.8 along a, 4.7 along b and 4.7 along c). The mean ε₁ first rises through zero at 2.77 eV, but with an ε₂ of 6.3 that is too damped to count as a plasmon. The lowest zero that is sharp, or has little loss, is the plasmon at 11.51 eV.", "Up to 8 eV, the mean ε₂ of the transitions between bands has local peaks of 8.6 at 4.4 eV and 7.0 at 6.1 eV. It is already over 1 at 0.3 eV, the lowest energy that is looked at, so no onset is given. A clear window, in which it stays under 1 just above the plasmon, is looked for only where the plasmon lies under 5 eV.", "Between 0.5 and 5 eV, a small sphere of it in water absorbs with its most prominent peak at 2.84 eV, where its cross-section for each volume is 36 μm² per μm³ and ε is 0.19 + 6.1i. By 5 eV that cross-section has risen further, to 73. The sphere's plasmon needs ε₁ near −3.5 and a small ε₂."]}, "run_times": {"this_property": ["r²SCAN single point with independent-particle optics (12 atoms, 240 k-points, 120-point k-mesh for the optics, 201 bands, k·p interpolation between the k-points): 3.6 min on 4 vCPUs (AMD EPYC)."]}}